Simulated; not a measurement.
{"formula": "Cs2Pt3US6", "space_group": "Fmmm", "property": "infrared spectrum", "method": {"name": "r²SCAN+rVV10, from the harmonic vibrations at Γ and the Born charges, with those charges from Berry phases, and with the electronic permittivity in PBEsol+U (U = 4 eV on uranium)", "program": "dft", "known_error": "In our tests of r²SCAN on 200 measured infrared and Raman lines of 41 crystals, half of the frequencies were within 1.6% and nine in ten within 7%, soft ones worst, but no intensity was compared with a measurement; none of those tests was on a magnet."}, "notes": ["By symmetry, the optical modes are 10Ag + 8B1g + 9B2g + 9B3g, seen in Raman spectra alone; 10B1u + 9B2u + 9B3u, seen in infrared spectra alone; and 5Au, seen in neither.", "Only a few kinds of bond are examined in naming a mode's motion, so it may also stretch others.", "The lines are at their harmonic, transverse frequencies. Stability away from Γ wasn't calculated. Intensities are areas, averaged over directions and for a mole of the formula as it's written. A relative one has the largest as 100, and is null where symmetry forbids the line. Brackets give the direction of the field that is absorbed. Only the main shares of the kinetic energy are given.", "The values leave out spin–orbit coupling.", "The remaining notes are on the crystal's structure and ground state.", "A partly filled 5f shell has several states in r²SCAN, and a calculation can end in one that is up to 0.1 eV per atom above the lowest, with another gap and another ranking of the magnetic orders.", "The ground state's moments on uranium are the spins alone, without the orbital moments that spin–orbit coupling brings. The real moments on uranium, and their order, may be quite different, or they may vanish.", "r²SCAN puts the filled 5f levels of uranium too high and the empty ones too low, so the real gap may be much wider than r²SCAN's.", "r²SCAN+rVV10 can choose the wrong magnetic order, or give one to a crystal that really has none."], "caution": "The crystal's structure or ground state is in some doubt; see the notes after the results.", "structure": {"cell": {"a": 9.792, "b": 14.949, "c": 17.028}, "sites": [["Cs", "8f", 0.25, 0.25, 0.25], ["Cs", "8h", 0, 0.1965, 0], ["Pt", "8g", 0.3287, 0, 0], ["Pt", "16n", 0.1641, 0, 0.1604], ["U", "8i", 0, 0, 0.3327], ["S", "16m", 0, 0.1058, 0.1996], ["S", "32p", 0.1927, 0.1073, 0.4002]], "relaxed_in": "r²SCAN+rVV10", "starting_structure": "a measured one from the Crystallography Open Database"}, "values": {"infrared_active_lines": 28, "strongest_line_cm-1": 261, "its_intensity_km_per_mol": 443, "total_intensity_km_per_mol": 1489, "highest_polar_longitudinal_frequency_cm-1": 346, "lines": [{"frequency_cm-1": 33, "symmetry": "B2u (∥ b)", "relative_intensity": 5, "raman_active": false, "kinetic_energy": "Cs 91%"}, {"frequency_cm-1": 34, "symmetry": "Ag", "relative_intensity": null, "raman_active": true, "kinetic_energy": "Cs 99%"}, {"frequency_cm-1": 36, "symmetry": "B2g", "relative_intensity": null, "raman_active": true, "kinetic_energy": "Pt 54%, U 32%", "motion": "bends Pt₆S₁₂ groups"}, {"frequency_cm-1": 44, "symmetry": "Ag", "relative_intensity": null, "raman_active": true, "kinetic_energy": "Pt 52%, U 34%", "motion": "bends Pt₆S₁₂ groups"}, {"frequency_cm-1": 47, "symmetry": "B3g", "relative_intensity": null, "raman_active": true, "kinetic_energy": "Cs 50%, Pt 37%"}, {"frequency_cm-1": 48, "symmetry": "B1g", "relative_intensity": null, "raman_active": true, "kinetic_energy": "Cs 73%, Pt 21%"}, {"frequency_cm-1": 48, "symmetry": "B3u (∥ a)", "relative_intensity": 4, "raman_active": false, "kinetic_energy": "Cs 92%"}, {"frequency_cm-1": 52, "symmetry": "B2g", "relative_intensity": null, "raman_active": true, "kinetic_energy": "Pt 75%, S 25%", "motion": "turns Pt₆S₁₂ groups"}, {"frequency_cm-1": 54, "symmetry": "B3g", "relative_intensity": null, "raman_active": true, "kinetic_energy": "Cs 78%"}, {"frequency_cm-1": 56, "symmetry": "B1u (∥ c)", "relative_intensity": 7, "raman_active": false, "kinetic_energy": "Cs 88%"}, {"frequency_cm-1": 56, "symmetry": "B1g", "relative_intensity": null, "raman_active": true, "kinetic_energy": "Cs 69%, Pt 24%"}, {"frequency_cm-1": 66, "symmetry": "B3g", "relative_intensity": null, "raman_active": true, "kinetic_energy": "U 66%, S 16%"}, {"frequency_cm-1": 67, "symmetry": "B3u (∥ a)", "relative_intensity": 0, "raman_active": false, "kinetic_energy": "Cs 72%, Pt 16%"}, {"frequency_cm-1": 68, "symmetry": "B1u (∥ c)", "relative_intensity": 1, "raman_active": false, "kinetic_energy": "Cs 68%, U 23%"}, {"frequency_cm-1": 73, "symmetry": "B3u (∥ a)", "relative_intensity": 0, "raman_active": false, "kinetic_energy": "Pt 90%", "motion": "bends Pt₆S₁₂ groups"}, {"frequency_cm-1": 75, "symmetry": "B2g", "relative_intensity": null, "raman_active": true, "kinetic_energy": "Cs 80%, U 16%"}, {"frequency_cm-1": 76, "symmetry": "B1g", "relative_intensity": null, "raman_active": true, "kinetic_energy": "Cs 49%, Pt 41%"}, {"frequency_cm-1": 84, "symmetry": "B3g", "relative_intensity": null, "raman_active": true, "kinetic_energy": "Cs 65%, Pt 17%"}, {"frequency_cm-1": 86, "symmetry": "B2u (∥ b)", "relative_intensity": 5, "raman_active": false, "kinetic_energy": "U 34%, Pt 34%, Cs 18%"}, {"frequency_cm-1": 86, "symmetry": "B2u (∥ b)", "relative_intensity": 3, "raman_active": false, "kinetic_energy": "Cs 48%, U 33%"}, {"frequency_cm-1": 89, "symmetry": "Ag", "relative_intensity": null, "raman_active": true, "kinetic_energy": "U 49%, Pt 47%"}, {"frequency_cm-1": 91, "symmetry": "Au", "relative_intensity": null, "raman_active": false, "kinetic_energy": "Pt 80%, S 20%", "motion": "bends Pt₆S₁₂ groups"}, {"frequency_cm-1": 93, "symmetry": "B2g", "relative_intensity": null, "raman_active": true, "kinetic_energy": "Pt 49%, U 34%"}, {"frequency_cm-1": 94, "symmetry": "B3u (∥ a)", "relative_intensity": 35, "raman_active": false, "kinetic_energy": "U 52%, Pt 30%"}, {"frequency_cm-1": 95, "symmetry": "B2u (∥ b)", "relative_intensity": 3, "raman_active": false, "kinetic_energy": "Pt 65%, Cs 22%", "motion": "bends Pt₆S₁₂ groups"}, {"frequency_cm-1": 98, "symmetry": "B1u (∥ c)", "relative_intensity": 27, "raman_active": false, "kinetic_energy": "U 47%, Pt 28%, Cs 18%"}, {"frequency_cm-1": 99, "symmetry": "Ag", "relative_intensity": null, "raman_active": true, "kinetic_energy": "Pt 97%", "motion": "bends Pt₆S₁₂ groups"}, {"frequency_cm-1": 111, "symmetry": "B3u (∥ a)", "relative_intensity": 0, "raman_active": false, "kinetic_energy": "Pt 86%", "motion": "bends Pt₆S₁₂ groups"}, {"frequency_cm-1": 112, "symmetry": "B1g", "relative_intensity": null, "raman_active": true, "kinetic_energy": "Pt 78%", "motion": "bends Pt₆S₁₂ groups"}, {"frequency_cm-1": 113, "symmetry": "B1u (∥ c)", "relative_intensity": 0, "raman_active": false, "kinetic_energy": "Pt 87%", "motion": "bends Pt₆S₁₂ groups"}, {"frequency_cm-1": 127, "symmetry": "Ag", "relative_intensity": null, "raman_active": true, "kinetic_energy": "Pt 73%, S 19%", "motion": "bends Pt₆S₁₂ groups"}, {"frequency_cm-1": 130, "symmetry": "B2g", "relative_intensity": null, "raman_active": true, "kinetic_energy": "Pt 69%, S 16%", "motion": "bends Pt₆S₁₂ groups"}, {"frequency_cm-1": 133, "symmetry": "B1u (∥ c)", "relative_intensity": 0, "raman_active": false, "kinetic_energy": "Pt 70%, S 29%", "motion": "bends Pt₆S₁₂ groups"}, {"frequency_cm-1": 207, "symmetry": "B2g", "relative_intensity": null, "raman_active": true, "kinetic_energy": "S 84%", "motion": "bends Pt₆S₁₂ groups"}, {"frequency_cm-1": 219, "symmetry": "B2u (∥ b)", "relative_intensity": 0, "raman_active": false, "kinetic_energy": "S 85%", "motion": "bends Pt₆S₁₂ groups"}, {"frequency_cm-1": 220, "symmetry": "B3g", "relative_intensity": null, "raman_active": true, "kinetic_energy": "S 98%", "motion": "bends Pt₆S₁₂ groups"}, {"frequency_cm-1": 222, "symmetry": "B1g", "relative_intensity": null, "raman_active": true, "kinetic_energy": "S 98%", "motion": "bends Pt₆S₁₂ groups"}, {"frequency_cm-1": 227, "symmetry": "Ag", "relative_intensity": null, "raman_active": true, "kinetic_energy": "S 78%", "motion": "bends Pt₆S₁₂ groups"}, {"frequency_cm-1": 236, "symmetry": "B2u (∥ b)", "relative_intensity": 0, "raman_active": false, "kinetic_energy": "S 99%", "motion": "bends Pt₆S₁₂ groups"}, {"frequency_cm-1": 239, "symmetry": "Au", "relative_intensity": null, "raman_active": false, "kinetic_energy": "S 100%", "motion": "bends Pt₆S₁₂ groups"}, {"frequency_cm-1": 256, "symmetry": "B1u (∥ c)", "relative_intensity": 32, "raman_active": false, "kinetic_energy": "S 80%, Pt 17%", "motion": "bends Pt₆S₁₂ groups"}, {"frequency_cm-1": 256, "symmetry": "B3g", "relative_intensity": null, "raman_active": true, "kinetic_energy": "S 83%, U 16%", "motion": "bends Pt₆S₁₂ groups"}, {"frequency_cm-1": 261, "symmetry": "B1u (∥ c)", "relative_intensity": 50, "raman_active": false, "kinetic_energy": "S 84%", "motion": "bends Pt₆S₁₂ groups"}, {"frequency_cm-1": 261, "symmetry": "B3u (∥ a)", "relative_intensity": 100, "raman_active": false, "kinetic_energy": "S 86%", "motion": "bends Pt₆S₁₂ groups"}, {"frequency_cm-1": 276, "symmetry": "Au", "relative_intensity": null, "raman_active": false, "kinetic_energy": "S 94%", "motion": "stretches Pt–S antisymmetrically"}, {"frequency_cm-1": 284, "symmetry": "Ag", "relative_intensity": null, "raman_active": true, "kinetic_energy": "S 97%", "motion": "bends Pt₆S₁₂ groups"}, {"frequency_cm-1": 286, "symmetry": "B3g", "relative_intensity": null, "raman_active": true, "kinetic_energy": "S 90%", "motion": "stretches Pt–S antisymmetrically"}, {"frequency_cm-1": 291, "symmetry": "B1g", "relative_intensity": null, "raman_active": true, "kinetic_energy": "S 89%", "motion": "stretches Pt–S antisymmetrically"}, {"frequency_cm-1": 294, "symmetry": "B2g", "relative_intensity": null, "raman_active": true, "kinetic_energy": "S 76%, Pt 23%", "motion": "stretches Pt–S antisymmetrically"}, {"frequency_cm-1": 297, "symmetry": "B2u (∥ b)", "relative_intensity": 0, "raman_active": false, "kinetic_energy": "S 85%", "motion": "stretches Pt–S antisymmetrically"}, {"frequency_cm-1": 299, "symmetry": "Au", "relative_intensity": null, "raman_active": false, "kinetic_energy": "S 87%", "motion": "stretches Pt–S antisymmetrically"}, {"frequency_cm-1": 301, "symmetry": "B3u (∥ a)", "relative_intensity": 1, "raman_active": false, "kinetic_energy": "S 83%, Pt 16%", "motion": "stretches Pt–S antisymmetrically"}, {"frequency_cm-1": 302, "symmetry": "B1g", "relative_intensity": null, "raman_active": true, "kinetic_energy": "S 90%", "motion": "stretches Pt–S antisymmetrically"}, {"frequency_cm-1": 303, "symmetry": "B1u (∥ c)", "relative_intensity": 18, "raman_active": false, "kinetic_energy": "S 81%, Pt 19%", "motion": "stretches Pt–S antisymmetrically"}, {"frequency_cm-1": 311, "symmetry": "Ag", "relative_intensity": null, "raman_active": true, "kinetic_energy": "S 89%", "motion": "stretches Pt–S"}, {"frequency_cm-1": 319, "symmetry": "B2g", "relative_intensity": null, "raman_active": true, "kinetic_energy": "S 84%", "motion": "stretches Pt–S"}, {"frequency_cm-1": 322, "symmetry": "B2u (∥ b)", "relative_intensity": 0, "raman_active": false, "kinetic_energy": "S 95%", "motion": "stretches Pt–S"}, {"frequency_cm-1": 323, "symmetry": "B3u (∥ a)", "relative_intensity": 11, "raman_active": false, "kinetic_energy": "S 96%", "motion": "stretches Pt–S"}, {"frequency_cm-1": 324, "symmetry": "B3g", "relative_intensity": null, "raman_active": true, "kinetic_energy": "S 98%", "motion": "stretches Pt–S"}, {"frequency_cm-1": 329, "symmetry": "B1g", "relative_intensity": null, "raman_active": true, "kinetic_energy": "S 86%", "motion": "stretches Pt–S"}, {"frequency_cm-1": 330, "symmetry": "Au", "relative_intensity": null, "raman_active": false, "kinetic_energy": "S 100%", "motion": "stretches Pt–S"}, {"frequency_cm-1": 330, "symmetry": "B3g", "relative_intensity": null, "raman_active": true, "kinetic_energy": "S 91%", "motion": "stretches Pt–S"}, {"frequency_cm-1": 332, "symmetry": "B2g", "relative_intensity": null, "raman_active": true, "kinetic_energy": "S 96%", "motion": "stretches Pt–S"}, {"frequency_cm-1": 334, "symmetry": "B3u (∥ a)", "relative_intensity": 3, "raman_active": false, "kinetic_energy": "S 99%", "motion": "stretches Pt–S"}, {"frequency_cm-1": 337, "symmetry": "B1u (∥ c)", "relative_intensity": 0, "raman_active": false, "kinetic_energy": "S 95%", "motion": "stretches Pt–S"}, {"frequency_cm-1": 340, "symmetry": "B2u (∥ b)", "relative_intensity": 28, "raman_active": false, "kinetic_energy": "S 82%", "motion": "stretches Pt–S"}, {"frequency_cm-1": 342, "symmetry": "B1u (∥ c)", "relative_intensity": 0, "raman_active": false, "kinetic_energy": "S 97%", "motion": "stretches Pt–S"}, {"frequency_cm-1": 344, "symmetry": "Ag", "relative_intensity": null, "raman_active": true, "kinetic_energy": "S 97%", "motion": "stretches Pt–S"}, {"frequency_cm-1": 374, "symmetry": "Ag", "relative_intensity": null, "raman_active": true, "kinetic_energy": "S 100%", "motion": "stretches Pt–S symmetrically"}]}, "ground_state": {"method": "r²SCAN+rVV10", "program": "dft", "energy_above_hull_meV_per_atom": 0, "magnetic_order": "ferromagnetic", "kind_of_order_is_decided_in_this_method": false}, "notes_on_the_results": {"notes": ["HSE06 gave no electronic permittivity. The response to a field didn't converge with the k-points of our usual mesh, and no finer one was run. So PBEsol stood in for HSE06, with a U of 4 eV on uranium. In our tests PBEsol+U's value was 8 to 34% above HSE06's in seven magnets, and 81% in one with a narrow gap, so it doesn't compare well with another crystal's in HSE06.", "The Born charges, as means over directions and each element's atoms, are 1.52 for Cs, −0.17 for Pt, 5.04 for U and −1.27 for S. A line's dipole needn't follow from the mean Born charges, since their principal values run from 1.18 to 2.18 for Cs, from −0.54 to 0.18 for Pt, from 0.99 to 7.23 for U and from −1.76 to −0.83 for S.", "The remaining notes are on the crystal's structure and ground state.", "The magnetic order is undecided, since the lowest states are too close to rank with confidence.", "The gap depends on the order: in r²SCAN+rVV10 and on the same k-points, another state, with opposed spins and no net moment, has a gap that is 0.18 eV wider."]}, "run_times": {"this_property": ["r²SCAN+rVV10 finite-difference Γ-point phonons with their ground state (24 atoms, 72 k-points, spin-polarised): 3.2 h on 16 vCPUs (Intel Xeon).", "r²SCAN+rVV10 single point with Berry-phase polarisation, 26 runs (24 atoms, 5×5×5 k-mesh, spin-polarised): 3.3 to 47 min each on 16 vCPUs, summing to 6.1 h.", "HSE06 single point (24 atoms, 16 k-points, spin-polarised): 7.5 min on 16 vCPUs (AMD EPYC).", "HSE06 DFPT permittivity and Born charges with their ground state (24 atoms, 16 k-points, spin-polarised): 95 min on 32 vCPUs (AMD EPYC).", "PBEsol+U single point, 4 runs (24 atoms, 16 k-points, spin-polarised): from 70 s (light settings) to 3.1 min on 4 vCPUs (Intel Xeon), summing to 8.0 min.", "PBEsol+U single point (24 atoms, 72 k-points, spin-polarised): 53 s on 16 vCPUs (Intel Xeon).", "PBEsol+U search for the lowest filling of the orbitals, 2 runs (24 atoms, 4 k-points, spin-polarised, light settings): 37 s to 4.9 min each on 4 vCPUs (Intel Xeon).", "PBEsol+U single point with band energies, 3 runs (24 atoms, 72 k-points, spin-polarised): from 42 s (bands at 51 k-points) to 55 s (bands at 50 k-points) on 16 vCPUs (AMD EPYC), summing to 2.4 min.", "PBEsol+U DFPT permittivity and Born charges with their ground state (24 atoms, 16 k-points, spin-polarised): 14 min on 16 vCPUs (Intel Xeon).", "PBEsol+U DFPT permittivity and Born charges with their ground state (24 atoms, 45 k-points, 192-point k-mesh for the field's response in a reduced basis, spin-polarised): 16 min on 32 vCPUs (Intel Xeon).", "Together these used 217 vCPU-hours."]}}